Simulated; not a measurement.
{"formula": "La5Ag2Zn", "space_group": "I4/mcm", "property": "orbital make-up of the electronic states", "method": {"name": "r²SCAN, with Löwdin's projections of the states", "program": "our DFT code", "known_error": "In our tests on 61 crystals, our DFT code and VASP agreed within 0.05 eV on a centre and 1 point on a share nine times in ten, but another choice of orbitals often changes a share by 10 to 60% of itself, and typically moves a centre by 0.1 eV, or by 0.3 for an early metal's d and 0.7 for a metal's p."}, "notes": ["Our DFT code projects the states on free atoms' orbitals, made orthogonal by Löwdin's method, and our own script averages over energy, so counts and shares are approximate.", "A shell's centre is the mean energy of the middle 80% of its filled states, over all its element's atoms, and its marks are the means around their 10% and 90% points. Its count includes its share of the bonds, so a formally empty shell has one too.", "In our tests against measurement (in arXiv:1505.05245 and arXiv:2007.11150), r²SCAN put the d states of Zn and Cd 1.6 to 3.2 eV too high.", "Energies are from the Fermi level, and states are counted down to −12 eV, or −17 for La 5d and Zn 3d. A shell may have gaps between its marks, so its centre is a mean and needn't be a level. Weight in a distant band can pull a mark far out, and the centre too.", "Densities of states are of both spins, and are converged to about 5%, except beside narrow peaks and in dips. Those at the Fermi level are averaged over about 0.1 eV, so beside a steep edge they take in its tail.", "The rest of the states lies in shells that aren't named, such as most elements' outer s, or in no orbital, as between the atoms. Most metals' empty p shells aren't projected on, so their neighbours' counts and shares take in part of that weight.", "The d shell of La is wide enough to take in part of the neighbours' states, so its weight in the filled states and at the Fermi level can be too high.", "The f shell of La is empty in the free atom, so its count is mixed in from other states, and its weight in the filled states and at the Fermi level depends much on the projection."], "caution": "The crystal's structure or ground state is in some doubt; see the notes after the results.", "values": {"filled_shells": {"La 5d": {"electrons_per_atom": 2.4, "centre_eV": -1.21, "lower_mark_eV": -4.1, "upper_mark_eV": -0.2}, "La 4f": {"electrons_per_atom": 0.1, "centre_eV": -0.97, "lower_mark_eV": -4.4, "upper_mark_eV": -0.1}, "Ag 4d": {"electrons_per_atom": 9.7, "centre_eV": -5.13, "lower_mark_eV": -5.4, "upper_mark_eV": -4.9}, "Zn 3d": {"electrons_per_atom": 9.9, "centre_eV": -6.99, "lower_mark_eV": -7.1, "upper_mark_eV": -6.9}}, "states_at_the_fermi_level_per_eV_per_atom": 1.18, "mean_states_per_eV_per_atom_in_ranges_from_the_fermi_level": {"−1.5 to 0 eV": 0.94, "−0.3 to 0 eV": 1.06, "0 to 0.3 eV": 1.04, "0 to 1.5 eV": 1.33}, "shares_at_the_fermi_level_percent": {"La 5d": 75, "La 4f": 7, "Ag 4d": 2, "the rest": 16}, "states_at_the_fermi_level_per_eV_per_atom_of_its_element": {"La 5d": 1.41, "La 4f": 0.14, "Ag 4d": 0.088, "Zn 3d": 0.019}}, "structure": {"cell": {"a": 8.639, "c": 12.612}, "sites": [["La", "4c", 0, 0, 0], ["La", "16l", 0.1619, 0.6619, 0.1552], ["Ag", "8h", 0.3729, 0.8729, 0], ["Zn", "4a", 0, 0, 0.25]], "relaxed_in": "r²SCAN", "starting_structure": "a guess, made by putting other elements into a known structure and scaling its cell"}, "ground_state": {"method": "r²SCAN", "program": "our DFT code", "energy_above_hull_meV_per_atom": 36, "magnetic_order": "ferromagnetic", "kind_of_order_is_decided_in_this_method": false}, "notes_on_the_results": {"notes": ["Within 1.5 eV of the Fermi level the density of states, per eV and atom and averaged over about 0.1 eV, is highest (1.93) at the upper end of that range. Within 1.5 eV of the Fermi level it is lowest (0.57) at the lower end of that range.", "The remaining notes are on the crystal's structure and ground state.", "The crystal's relaxation moved far from the starting structure.", "The magnetic order is undecided, since the lowest states are too close to rank with confidence. DFT often gives a metal weak moments that the real one lacks, so this one's may not be real."]}, "run_times": {"this_property": ["Our DFT code, r²SCAN single point with density of states (16 atoms, 6×6×6 k-mesh, 11×11×11 k-mesh for the density of states, spin-polarised): 3.0 min on 16 vCPUs (AMD EPYC)."]}}